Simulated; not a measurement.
{"formula": "KHg5Cl11", "space_group": "C2/m", "property": "spin–orbit splittings at the band edges", "method": {"name": "r²SCAN with spin–orbit coupling", "program": "dft", "known_error": "In our tests on 11 semiconductors with no atom heavier than tellurium, r²SCAN's split-off energies were typically 5% under the measured ones (in Carrier and Wei, arXiv:cond-mat/0403409), while its gaps are usually too narrow, and its spin splittings have had only one test against measurement (Sakano et al., arXiv:1205.3005)."}, "notes": ["The bands, and so the gap, were made self-consistent with spin–orbit coupling, with no atom moved.", "The crystal has an inversion, which with time reversal keeps every level twofold, so no band's spins are split.", "Coordinates of k are in the reciprocal axes of the conventional cell.", "The remaining notes are on the crystal's structure and ground state.", "The gap of a halide in r²SCAN+rVV10 is typically 25 to 35% too narrow, by our tests."], "structure": {"cell": {"a": 11.513, "b": 13.869, "c": 6.423, "beta": 117.82}, "sites": [["K", "2a", 0, 0, 0], ["Hg", "2b", 0, 0.5, 0], ["Hg", "8j", 0.1854, 0.1703, 0.6872], ["Cl", "2c", 0, 0, 0.5], ["Cl", "4i", 0.3494, 0, 0.6031], ["Cl", "8j", 0.0764, 0.2216, 0.2938], ["Cl", "8j", 0.2079, 0.3771, 0.9185]], "relaxed_in": "r²SCAN+rVV10", "starting_structure": "a calculated one from the Materials Project"}, "values": {"r²SCAN_gap_without_the_coupling_eV": 3.05, "r²SCAN_gap_with_the_coupling_eV": 3.02, "valence_top_at": "zone-boundary point k = (0, 1, 0)", "conduction_bottom_at": "Γ", "valence_spin_splitting_meV": 0, "valence_spin_splitting_coefficient_α_eV_Å": 0, "conduction_spin_splitting_meV": 0, "conduction_spin_splitting_coefficient_α_eV_Å": 0}, "ground_state": {"method": "r²SCAN+rVV10", "program": "dft", "energy_above_hull_meV_per_atom": 0, "magnetic_order": "none"}, "notes_on_the_results": {"notes": ["Without the coupling, neither edge is a threefold level that lies clear of the other bands, so no split-off energy is given."]}, "run_times": {"this_property": ["r²SCAN single point (17 atoms, 24 k-points): 17 s on 4 vCPUs (Intel Xeon).", "r²SCAN single point (17 atoms, 90 k-points): 12 s on 16 vCPUs (Intel Xeon).", "r²SCAN single point with band energies, 2 runs (17 atoms, 24 k-points): 12 s (bands at 35 k-points) and 16 s (bands at 64 k-points) on 16 vCPUs (Intel Xeon).", "r²SCAN single point with band energies (17 atoms, 24 k-points, bands at 10 k-points): 21 s on 4 vCPUs (Intel Xeon).", "r²SCAN+SOC single point with band energies (17 atoms, 24 k-points, with a search for the band edges over many further k-points): 29 s on 16 vCPUs (Intel Xeon).", "Together these used 21 vCPU-minutes."]}}